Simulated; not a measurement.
{"formula": "SiO2", "space_group": "C2/c", "property": "point defect", "of": {"defect": "Fe on Si's site", "site": ["Si", "8f", 0.216, 0.4081, 0.4588]}, "method": {"name": "HSE06 supercell at one k-point, with the atoms held where r²SCAN left them after a search in PBEsol, and corrected for its size", "program": "VASP 6.6.1, with our DFT code for the band gap and the permittivities, and pydefect 0.10.1 for the correction", "known_error": "Twelve levels of V to Ni in five semiconductors, none an oxide or halide, lay 0.2 eV too near the valence band on average and up to 0.75."}, "notes": ["VASP then ran HSE06 on four of the defect's structures and on the perfect cell, with the atoms held. Those are the states that were stable in r²SCAN or might become so, with any other spin that lay lowest in PBEsol but that neither of the two could hold, and the hybrid hasn't tested any other charge. The valence-band top is the perfect cell's highest level, moved by r²SCAN's step from its k-point to the true top, and the gap of 7.7 eV is HSE06's by our DFT code.", "Where Fe has a partly filled d or f shell, its levels are less sure, since its structures and spins come from semilocal functionals, and a hybrid too can misplace such a shell.", "Only the nearest neighbours are listed, so longer bonds may be left out.", "The remaining notes are on the crystal's structure and ground state.", "The measured crystal that matches it was made under high pressure, and may be only metastable at normal pressure.", "A real form can lie above another if it is made at high pressure or temperature. DFT can also misrank two forms, as r²SCAN puts rutile above anatase, and hcp Co above bcc.", "The gap in r²SCAN is typically 20 to 30% too narrow, by our tests."], "caution": "Some of these results are doubtful; see the notes after them.", "values": {"host_band_gap_eV": 7.71, "stable_charges": [1, 0, -1, -2], "transition_levels": [{"charges": "+1/0", "above_valence_band_eV": 0.54, "below_conduction_band_eV": 7.17}, {"charges": "0/-1", "above_valence_band_eV": 1.85, "below_conduction_band_eV": 5.85}, {"charges": "-1/-2", "above_valence_band_eV": 6.72, "below_conduction_band_eV": 0.99}]}, "structure": {"cell": {"a": 7.148, "b": 12.396, "c": 7.134, "beta": 119.56}, "sites": [["Si", "8f", 0.1822, 0.1415, 0.0725], ["Si", "8f", 0.216, 0.4081, 0.4588], ["O", "4c", 0.25, 0.25, 0], ["O", "4e", 0, 0.3659, 0.25], ["O", "8f", 0.0759, 0.1261, 0.5606], ["O", "8f", 0.209, 0.4617, 0.977], ["O", "8f", 0.2343, 0.3536, 0.6721]], "relaxed_in": "r²SCAN", "starting_structure": "a measured one from the Crystallography Open Database"}, "ground_state": {"method": "r²SCAN", "program": "our DFT code", "energy_above_hull_meV_per_atom": 14, "magnetic_order": "none"}, "notes_on_the_results": {"notes": ["Charges from +2 to −4 were calculated, in a supercell of 96 atoms whose images lie 11.3 Å apart. There, at one mean-value k-point, away from Γ, VASP relaxed 40 defect structures with PBEsol, and then, with r²SCAN, the best at each charge that the defect held. A relaxation stops, often at its first step in the second functional, once it is predicted to gain under 4 meV more in the first or 8 meV in the second, and that gain is counted. One that runs out of steps may have up to 50 meV left. The size correction (after Kumagai and Oba) uses a static permittivity of 5.0 to 5.2 by axis. Of two sites it is on the one that is lowest at a charge of −2, by 0.06 eV in PBEsol. Its other charges were started only there, and on another site its levels may differ.", "As the Fermi level rises through the gap, the defect's charge goes from +1 to 0, then −1, then −2. (+1/0) lies 0.54 eV above the valence-band top and 7.17 eV below the conduction-band bottom. (0/−1) lies 1.85 eV above the valence-band top and 5.85 eV below the conduction-band bottom. (−1/−2) lies 6.72 eV above the valence-band top and 0.99 eV below the conduction-band bottom.", "Counting from the valence-band top, the study from r²SCAN's energies, in the same gap, has (+1/0) at 1.29 eV; (0/−1) at 2.59 eV; (−1/−2) at 7.05 eV.", "At a charge of −2, with four unpaired electrons and 95% of the atoms' spin on one Fe, it has 4 O at 1.92 to 1.95 Å, where Si had 4 O at 1.62 Å. At a charge of −1, with five unpaired electrons and 87% of the atoms' spin on one Fe, it has 4 O at 1.83 to 1.86 Å, where Si had 4 O at 1.62 Å. At a charge of 0, with four unpaired electrons and 89% of the atoms' spin on one Fe, it has 4 O at 1.74 to 1.80 Å, where Si had 4 O at 1.62 Å. At a charge of +1, with three unpaired electrons and 93% of the atoms' spin on one Fe, it has 4 O at 1.71 Å, where Si had 4 O at 1.62 Å.", "HSE06 often makes so wide a gap too narrow, by a few tenths of an eV or, in the widest, by over 2 eV, so levels may lie further from one edge or both than is given, and one just inside the true gap may be missed.", "The remaining notes are on the crystal's structure and ground state.", "The crystal lies 14 meV per atom above another structure of this formula, a measured one (COD 9005017) in space group P3_221."]}, "run_times": {"this_property": ["Our DFT code, r²SCAN single point (24 atoms, 40 k-points): 9 s on 4 vCPUs (Intel Xeon Platinum 8488C).", "Our DFT code, HSE06 single point with band energies (24 atoms, 3×3×3 k-mesh, bands at 1 k-point): 50 s on 16 vCPUs (Intel Xeon).", "Our DFT code, r²SCAN single point with band energies (24 atoms, 4×4×4 k-mesh, bands at 4 k-points): 15 s on 4 vCPUs (Intel Xeon 6975P-C).", "Our DFT code, r²SCAN DFPT Γ-point phonons, permittivity and Born charges with their ground state (24 atoms, 40 k-points, further k-points of its own for the field's response): 2.4 min on 4 vCPUs (Intel Xeon 6975P-C).", "pydefect, finite-size charge corrections, 45 runs: 2 to 3 s each on 4 vCPUs, summing to 1.8 min.", "Its runs, timed or not, include those on the perfect crystal, and the semilocal search for the defect's structures."]}}